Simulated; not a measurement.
{"film": "silicon-rich hydrogenated amorphous silicon nitride (SiN:H) with 13% H", "guest": "Li", "method": "Plane-wave PAW DFT in our DFT code, at Γ, in fixed periodic cells with one added atom of the guest. Many starts were proposed by a learned potential, and r²SCAN found every structure here, with a cutoff of 330 eV, coarse grids and a held total spin. Energies are single points at those structures, with a free spin and the program's search for lower electronic states, in r²SCAN, r²SCAN+rVV10 and PBEsol at 570 eV, and in HSE06 and DD-PBE0 at 510 eV. (The cutoffs are smooth, and the program's warnings quote their upper ends, 10% higher.) Another method may prefer another site, spin or path than r²SCAN's. DD-PBE0 is PBE0 with 1/ε∞ of exact exchange, here 0.25. A full shell with a wide gap was tested for a magnetic state only in r²SCAN. There is no spin–orbit coupling, and no thermal or zero-point term. A cell's highest filled and lowest empty Kohn–Sham levels are given where they lie at the guest, shifted for its images, which can put them outside the gap.", "cells": "The film is modelled by 5 periodic cells, with no surface, which were chosen from 12 for a low energy and a wide gap. Each was built from chosen groups, with no dangling bond, by Wooten, Winer and Weaire's bond switching on our own rough springs, at a chosen 2.6 g/cm³, so its chemistry is assumed, and a deposited film has more defects. The learned potential PET-MAD-S 1.6 then relaxed each, with or without a brief anneal, and kept whichever of 50 or more local disturbances lowered it, and r²SCAN+rVV10 relaxed it to zero stress. This record uses 2 of them.", "check_against_measurements": "We found no measured energy of solution or charge level to check these against. Ten ions' bonds in silica, two silicate glasses and As₂Se₃ were a mean of 3.7% from those in X-ray absorption, and mostly too long, which missed our mark of 3%. The measured ions have compensating charges nearby, which these lack, and six are in a glass of another composition.", "known_errors": "Cells scatter by a median 0.14 eV, and in 10 trials another seed's first search moved the stablest energy by a mean of 0.15 eV (each about 6% of a typical one), and at worst by 0.65 eV. In cells four times as large, 9 energies at charge +1 moved by a mean of 0.02 eV (about 1%), 16 at +2 by 0.10 eV (2%), and 10 at higher charges by 0.25 eV (5%), and at worst by 0.53 eV. About a tenth of charged sites have a potential that is centred away from the guest, and can be further off. VASP's r²SCAN, at the same structures, differed from 21 energies of solution by a mean of 0.04 eV (1.5%). A search twice as hard found a site over 0.1 eV lower for 16 of 81 charges, and ended that much higher for 3. Real films have rarer and deeper sites, and other defects, than a few small cells do, and their density may differ.", "film_alone": {"atoms_in_a_cell": {"Si": 52, "N": 56, "H": 16}, "density_g_per_cm3": 2.63, "r²SCAN_permittivity_at_Γ_as_a_median_of_three_cells": {"static": 7.06, "optical": 4.07}, "gap_at_Γ_eV": {"r²SCAN": 2.62, "r²SCAN+rVV10": 2.59, "PBEsol": 2.21, "HSE06": 3.29, "DD-PBE0": 4.03}, "flaws_summed_over_these_cells": {"Si with 3 bonds": 2}}, "definitions": "An energy of solution is that of moving one atom from its own crystal (bcc Li, relaxed in each semilocal method on a dense mesh), or from the vacuum, to the lowest site found in a cell. Any electrons go to or from the middle of that method's gap. A real contact sets another Fermi level, and each eV higher adds the charge × 1 eV, so a negative energy needn't mean that the metal dissolves. A charge is the whole cell's, and needn't be the guest's oxidation state. Its images are corrected by Kumagai and Oba's scheme. Charges from 0 to +1 were tried. A learned potential relaxed over 100 starts in a cell, in its voids and its bonds, and at each charge r²SCAN relaxed the lowest few and some others. In cell 2 r²SCAN also started from low sites found there for Co. The guest replaces no atom, so a slow reaction with the film could end lower. A charge has values only if r²SCAN leaves no loose electron, hole or spin in the film in at least half of the cells, though the film's own bonds may take up or give a pair of electrons. A level under 0 or over the gap lies in a band. Two of the film's atoms count as bonded up to 0.33 Å over their covalent radii's sum, unless both are Si, Ge, B or P and they share two or more N, O or C neighbours. A bond is listed as broken or made only if their distance also changes by over 0.5 Å, and a metal's contacts with metals, Si or Ge aren't listed.", "stablest_charge_at_mid-gap": {"r²SCAN": "+1", "r²SCAN+rVV10": "+1", "PBEsol": "+1", "HSE06": "+1", "DD-PBE0": "+1"}, "its_mean_energy_of_solution_eV": {"from_its_crystal": {"r²SCAN": -0.98, "r²SCAN+rVV10": -1.04, "PBEsol": -1.05}, "from_the_free_atom": {"r²SCAN": -2.55, "r²SCAN+rVV10": -2.66, "PBEsol": -2.73, "HSE06": -2.59, "DD-PBE0": -2.59}}, "references'_moments_μB": {"the_free_atom": 1.0}, "methods_agree_on": {"the_sign_from_its_crystal": true, "the_sign_from_the_free_atom": true}, "by_charge": {"+1": {"mean_from_its_crystal_eV": {"r²SCAN": -0.98, "r²SCAN+rVV10": -1.04, "PBEsol": -1.05}, "mean_from_the_free_atom_eV": {"r²SCAN": -2.55, "r²SCAN+rVV10": -2.66, "PBEsol": -2.73, "HSE06": -2.59, "DD-PBE0": -2.59}, "r²SCAN_lowest_sites": {"cell 1": {"from_its_crystal_eV": -1.01, "charge_correction_in_that_eV": 0.24, "film's_bonds_changed": "none", "neighbours_Å": "H 2.07, N 2.14, N 2.14, N 2.41", "cell's_moment_μB": 0, "atoms_within_3.6_Å_of_the_guest_xyz": "H 1.24 -1.19 -1.15; N -2.06 0.15 -0.55; N -0.33 -0.35 2.09; N 1.04 2.16 0.24; H 1.33 0.96 -2.04; N 2.25 -0.15 1.40; Si 1.17 -1.18 2.25; Si -2.05 1.86 -0.92; Si -0.59 2.83 0.53; Si 2.15 1.59 1.52; Si 1.69 2.27 -1.41; Si 1.02 -2.64 -1.43; Si -0.26 1.23 2.97; N 1.17 -2.69 1.41; N -0.50 -3.16 -0.82; H 3.09 -0.56 1.02; Si -1.69 -1.40 2.47; Si -2.66 -0.81 -1.85; N -1.23 2.36 2.11; Si -3.38 0.23 0.65; N -1.27 2.38 -2.34; Si -0.30 -3.48 0.87"}, "cell 2": {"from_its_crystal_eV": -0.94, "charge_correction_in_that_eV": 0.23, "film's_bonds_changed": "none", "neighbours_Å": "N 1.97, N 2.00, N 2.04", "cell's_moment_μB": 0, "atoms_within_3.6_Å_of_the_guest_xyz": "N 1.58 1.18 0.01; N -0.65 -0.82 -1.70; N -1.45 0.94 1.08; H 2.27 0.43 0.11; Si -2.22 -0.60 1.60; Si 0.02 -2.41 -1.74; N 1.48 0.57 -2.59; Si 1.81 1.88 -1.55; Si -2.52 1.71 -0.20; Si 1.61 2.18 1.44; Si -0.07 0.15 -3.06; Si -0.67 2.05 2.20; N -0.33 -3.10 -0.19; Si -2.38 -0.92 -1.92; Si -1.97 -2.61 0.28; N -3.18 0.25 -0.96; N 1.72 -2.30 -1.95"}}}}, "charges_with_no_value": {"0": "In r²SCAN an electron lies in the film, away from the guest, in most or all of the cells."}, "run_times": ["the guest's starting places, by geometry alone, 2 runs: 11 to 13 s each on 4 vCPUs (AMD EPYC).", "relaxations with a learned potential, and not DFT, 8 runs (125 atoms): 7 to 26 s each on one shared H100.", "relaxations at each charge, in r²SCAN at the searches' cutoff, in our DFT code, 2 runs (125 atoms): 531 to 1,309 s each on 8 vCPUs (AMD EPYC, Intel Xeon).", "single points in r²SCAN, then r²SCAN+rVV10, then PBEsol, with the search for lower states, in our DFT code, 4 runs (124 to 125 atoms): 68 to 96 s each on 8 vCPUs (AMD EPYC, Intel Xeon).", "single points in HSE06, then DD-PBE0, with the search for lower states, in our DFT code, 2 runs (124 atoms): 13 to 14 s each on one H200.", "relaxations of the film with the guest taken out, in r²SCAN at the searches' cutoff, in our DFT code, 3 runs (124 atoms): 90 to 152 s each on 4 vCPUs (AMD EPYC 9755, Intel Xeon).", "single points in HSE06, then DD-PBE0, with the search for lower states, in our DFT code, 2 runs (125 atoms): 163 to 180 s each on 16 vCPUs (Intel Xeon).", "relaxations at each charge, in r²SCAN at the searches' cutoff, in our DFT code (125 atoms): 78 s on 4 vCPUs (AMD EPYC 9755).", "single points in r²SCAN, with the search for lower states, in our DFT code (124 atoms): 54 s on 8 vCPUs (AMD EPYC 9755).", "the free atom in r²SCAN, in our DFT code (1 atoms): 29 s on 8 vCPUs (AMD EPYC).", "the free atom in r²SCAN+rVV10, in our DFT code (1 atoms): 35 s on 8 vCPUs (AMD EPYC).", "the free atom in PBEsol, in our DFT code (1 atoms): 17 s on 8 vCPUs (AMD EPYC).", "the free atom in HSE06, in our DFT code (1 atoms): 22 s on 8 vCPUs (AMD EPYC).", "the free atom in DD-PBE0, in our DFT code (1 atoms): 24 s on 8 vCPUs (AMD EPYC).", "the guest's own crystal, relaxed in r²SCAN, in our DFT code (1 atoms): 8 s on 8 vCPUs (AMD EPYC).", "the guest's own crystal, relaxed in r²SCAN+rVV10, in our DFT code (1 atoms): 10 s on 8 vCPUs (AMD EPYC).", "the guest's own crystal, relaxed in PBEsol, in our DFT code (1 atoms): 7 s on 8 vCPUs (AMD EPYC)."]}